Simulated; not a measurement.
{"property": "adsorption energy", "adsorbate": "BCl3", "adsorbate_name": "boron trichloride", "adsorbate_formula": "BCl3", "surface": "bare Al(111)", "series": ["Adsorption of chlorinating gases on bare Al(111), changing the gas", "Adsorption of BCl3 on the close-packed faces of bare metals, changing the metal"], "definition": "The energy of the slab with one adsorbate, less those of the relaxed clean slab and the free adsorbate, so that a negative one means binding. It has no zero-point, thermal or spin–orbit term.", "method": "Plane-wave PAW DFT, with a dipole correction and Gaussian smearing of 0.2 eV, extrapolated to none. r²SCAN+rVV10 relaxed the slabs at a cutoff of 570 eV with a shifted 2×2 mesh, and their energies are single points with a Γ-centred 3×3 mesh. rev-vdW-DF2 and vdW-DF2 each relaxed the lowest structure and its references again, with no search of its own (so a looser form may be lower in it) and with the slab scaled to its own lattice, at 510 eV (570 for vdW-DF2). The free adsorbate is in a box, at Γ with 0.01 eV of smearing. The DFT code's cutoffs are the middle of a smooth edge, and its single points have its search for lower electronic states. The slab's runs have no spin.", "slab": "The slab was cut from the bulk crystal, with 4 atomic layers. The lowest 2 are held at the bulk's places. Its cell has 64 Al, and one adsorbate on one side, which is 0.91 per nm².", "search": "The learned potential PET-MAD with D3 and another learned potential proposed poses from 208 starts and 48 further moves. DFT took a few steps in 10 trials, and went on to relax 4. The search was for the whole molecule, and didn't look for its reactions, whose products may lie much lower. Starts were put in contact, so a barrier may lie between the gas and a structure here.", "known_errors": "Against 16 measured energies of NH₃ and small organic molecules on Cu, Ag, Au and Pt, r²SCAN+rVV10 failed our check. It missed them by 0.22 eV on average (31% of their mean), always binding too strongly, and changes between like cases by 0.22 eV (42%). The other methods' errors in the energies were 11% in rev-vdW-DF2, 34% in vdW-DF2 and 55% in RPBE (4 cases). None of those adsorbates had B or Cl. Against the RPA on its own structures, on Cu, Ru, Mo and TiN, r²SCAN+rVV10 bound molecules more strongly by 0.42 eV on average (44%, in 38 cases), and atoms and radicals by 0.45 eV (12%, in 17). rev-vdW-DF2 did so by 21% and 13%. In 70 random cases, two searches that were at least as thorough as this one differed by over 0.05 eV in five (by up to 1.2 eV, or about 50%), and in a sixth only one of them found a minimum with the molecule whole. So a lower structure is missed in a few per cent or more. In 25 cases, 1.3 to 2 times the area moved the energy by 0.02 eV on average (1%), and 0.19 at most. On ten metallic faces two more held layers moved CO's and O's energies by 0.06 eV on average (2%), and by 0.13 at most.", "adsorption_energy_eV": {"r²SCAN+rVV10": -0.53, "rev-vdW-DF2": -0.67, "vdW-DF2": null}, "why_null": {"vdW-DF2": "It didn't keep this form in that functional. It is split into BCl2 (bonded to the surface's Al) and Cl (bonded to the surface's Al). Within the adsorbate 1 B–Cl bond opened. Within the slab 2 Al–Al bonds opened."}, "agreement": "The 2 functionals agree on the sign. They span 0.14 eV, or 26% of r²SCAN+rVV10's value.", "log10_of_the_desorption_rate_per_s": {"about": "Only an estimate, which takes the binding energy for the barrier. Its prefactor of 1e16 per second is assumed, and could be off by two or three powers of ten. Each 0.1 eV of error in the energy is about another, and r²SCAN+rVV10 mostly binds too strongly, so the true rate is probably higher, and may lie outside the range. A reaction may come first.", "150 °C": {"r²SCAN+rVV10": 10, "range_over_the_functionals": [8, 10]}, "300 °C": {"r²SCAN+rVV10": 11, "range_over_the_functionals": [10, 11]}}, "in_r²SCAN+rVV10": {"geometry": {"about": "A bond here is a distance within 0.4 Å of the sum of two covalent radii, or 0.3 Å with H.", "binding": "Its B is bonded to 1 Al of the surface; 2 of its Cl are each bonded to 1 Al of the surface.", "bonds_to_the_surface": {"adsorbate B (which had bonds to 3 Cl) to surface Al": {"ang": [2.22], "bond_index_ICOBI": [0.71]}, "adsorbate Cl (which had bonds to 1 B) to surface Al": {"ang": [2.47, 2.49], "bond_index_ICOBI": [0.38, 0.38]}}, "height_of_its_lowest_B_over_the_outermost_Al_ang": 2.27, "its_most_changed_bonds_free_and_adsorbed_ang": {"B–Cl": [[1.739, 1.947], [1.739, 1.938], [1.739, 1.803]]}, "angles_free_and_adsorbed_deg": {"at its bonded B": [[120.0, 120.0, 120.0], [102.1, 109.6, 110.1]]}, "largest_move_in_the_slab_but_for_H_ang": {"Al": 0.19}, "shortest_distance_to_its_periodic_images_ang": 8.26}, "parts_of_the_energy_eV": {"straining_the_slab": 0.11, "straining_the_adsorbate": 2.2, "joining_the_two_in_those_shapes": -2.84}, "rVV10's_term_within_the_whole_eV": -0.31, "bader_charges_e": {"warning": "Some basins in these runs were ill defined or lay off the nuclei, so these charges are less sure than usual.", "net_on_the_adsorbate's_atoms": -1.45, "at_its_closest_bonds_before_and_after": {"adsorbate B (which had bonds to 3 Cl)": [2.12, 0.84], "adsorbate Cl (which had bonds to 1 B)": [-0.71, -0.78], "surface Al": [0.01, 0.75]}}, "dipole_of_the_free_adsorbate_debye": 0.0, "work_function_clean_and_covered_eV": [4.17, 4.66], "vibrations": {"about": "Harmonic and unscaled. The slab is fixed but for atoms bonded to the adsorbate (unless 6.5 or more times as heavy as their partner), so some modes are partly the slab's. The zero-point change is with all of it fixed. The adsorbed list has only modes with over 12% of their kinetic energy on the adsorbate, so it may lack the Al–Cl stretching against the surface, in which mostly the slab's lighter atom moves. Modes against the surface are rough, and those under 100 cm⁻¹ aren't listed.", "free_per_cm": [956, 953, 471, 455, 254, 254], "adsorbed_per_cm": [735, 534, 485, 330, 277, 238, 231, 226, 217, 213, 170, 169, 123, 109], "change_of_zero_point_energy_on_adsorption_eV": -0.02}, "other_relaxed_structures": [{"binding": "1 of its Cl is bonded to 1 Al of the surface; its B is bonded to 1 Al of the surface.", "closest_bonds": ["adsorbate Cl (which had bonds to 1 B) to surface Al, 2.38 Å", "adsorbate B (which had bonds to 3 Cl) to surface Al, 2.21 Å"], "energy_from_the_same_zero_eV": -0.49}, {"binding": "No atom of it is within bonding distance of the surface, and it has no ordinary hydrogen bond.", "energy_from_the_same_zero_eV": -0.34}], "structure": {"about": "In Å, from the slab's nearest atom, with z along the outward normal.", "cell_ang": [[11.281, 0.0, 0.0], [-5.641, 9.77, 0.0], [0.0, 0.0, 28.0]], "adsorbate": ["B 0.00 0.81 2.07", "Cl 0.00 -0.47 3.34", "Cl -1.51 2.00 2.34", "Cl 1.52 2.00 2.33"], "nearest_atoms_of_the_slab": ["Al 0.00 0.00 0.00", "Al 1.47 2.49 -0.09", "Al -1.45 2.49 -0.10", "Al 2.86 -0.01 -0.26", "Al -2.85 -0.01 -0.28", "Al -4.25 2.46 -0.26", "Al 4.27 2.46 -0.27", "Al 2.83 4.91 -0.22", "Al -2.82 4.92 -0.21", "Al 0.01 4.90 -0.23"]}}, "as_the_other_functionals_relaxed_it": {"rev-vdW-DF2": {"lattice_longer_by_percent": 1.3, "bond_from_its_B_to_Al_ang": 2.22}}, "orbital_levels_from_the_vacuum_eV": {"about": "An empty level within 1.2 eV of the vacuum is left out.", "r²SCAN+rVV10": {"free_adsorbate": {"highest_filled": -8.0, "lowest_empty": -2.4}}}, "runs_below": "They are those on the slab with its adsorbate, and any that ran out of memory. The references' had like inputs, and are left out with their warnings. The first steps were stopped after six on purpose, which the DFT code can call a failure.", "run_times": ["relaxations with a learned potential, and not DFT (68 atoms): 12 s on one shared H100.", "search for poses with the learned potential PET-MAD-S 1.6.0 and D3 (68 atoms): 444 s on 16 vCPUs (Intel Xeon).", "r²SCAN+rVV10 first steps from several poses in the DFT code, 3 runs (68 atoms): 173 to 258 s each on 8 vCPUs (AMD EPYC).", "r²SCAN+rVV10 relaxation, 2 runs (68 atoms): 23 to 55 s each on 8 vCPUs (AMD EPYC).", "r²SCAN+rVV10 forces at displaced structures, for vibrations, in the DFT code (68 atoms): 916 s on 8 vCPUs (AMD EPYC).", "r²SCAN+rVV10 single point, 4 runs (68 atoms): 41 to 305 s each on 8 vCPUs (AMD EPYC).", "rev-vdW-DF2 relaxation (68 atoms): 54 s on 8 vCPUs (AMD EPYC).", "rev-vdW-DF2 single point (68 atoms): 35 s on 8 vCPUs (AMD EPYC).", "vdW-DF2 relaxation (68 atoms): 189 s on 8 vCPUs (AMD EPYC).", "vdW-DF2 single point (68 atoms): 37 s on 8 vCPUs (AMD EPYC)."]}